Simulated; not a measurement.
{"formula": "Ba2AuN2", "space_group": "C2/c", "property": "magnetic moments under pressure", "method": {"name": "r²SCAN, from cells of slightly less and more volume with the shape and atoms relaxed, at 0 K", "program": "dft", "known_error": "In our tests of r²SCAN on three strongly magnetic metals, the net moment's fall with pressure was within 12% of the measured one in two of them, but three times too small in YFe₂, and in 29 crystals whose d ln m/d ln V was 1 or more, another meta-GGA found no magnetic order in half, and typically differed by a factor of two in the rest."}, "notes": ["The values leave out spin–orbit coupling.", "The remaining notes are on the crystal's structure and ground state.", "r²SCAN can give a metal moments that are too large, or that the real one lacks, and can choose the wrong order."], "caution": "The crystal's structure or ground state is in some doubt; see the notes after the results.", "values": {"log_moment_slope_with_log_volume": 2.29, "hydrostatic_bulk_modulus_GPa": 36.2}, "structure": {"cell": {"a": 15.735, "b": 4.388, "c": 7.364, "beta": 101.54}, "sites": [["Ba", "8f", 0.1474, 0.1892, 0.145], ["Au", "4e", 0, 0.6782, 0.25], ["N", "8f", 0.2274, 0.3578, 0.5234]], "relaxed_in": "r²SCAN", "starting_structure": "a guess, made by putting other elements into another crystal's structure, and relaxing or resizing it with learned potentials"}, "ground_state": {"method": "r²SCAN", "program": "dft", "energy_above_hull_meV_per_atom": 34, "magnetic_order": "ferromagnetic", "kind_of_order_is_decided_in_this_method": false}, "notes_on_the_results": {"notes": ["With 2% less and more volume (steps of 0.02 in ln V), and the shape and atoms relaxed, in the same magnetic order, the pressure changes by +0.74 and −0.71 GPa, which is a bulk modulus of 36.2 GPa. Each 1% of volume changes a by 0.10%, b by 0.50% and c by 0.38%, and the angles too.", "The integral of the spin density's size, which is 0.12 μB per atom, changes by −3.49% when squeezed and by +5.66% when stretched, so d ln m/d ln V is 2.29. The net moment changes by −0.030 and +0.011 μB per formula unit.", "The remaining notes are on the crystal's structure and ground state.", "The magnetic order is undecided, since a rougher run with opposed spins, which are slight within the atomic spheres, ended near or below parallel spins and wasn't followed up.", "In its magnetic order, a distortion strains the crystal by up to 0.6% and shifts atoms by up to 0.07 Å, which is averaged out in the structure that is given."]}, "run_times": {"this_property": ["r²SCAN relaxation in a fixed cell, 11 runs (20 atoms, 210 k-points, spin-polarised): from 5.9 min (4 steps) to 16 min (13 steps) on 16 vCPUs (AMD EPYC), summing to 93 min."]}}